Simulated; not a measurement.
{"formula": "BaCa3Zn4", "space_group": "P4/mmm", "property": "optical response and colour of a metal", "method": {"name": "r²SCAN", "program": "dft", "known_error": "In our tests on 21 metals, its reflectance near 633 nm missed the measured one by 4 percentage points in the median, but by 19 to 28 in copper, TiN and AuAl₂, and in an earlier test by 38 in VN."}, "notes": ["The spectrum is that of independent particles, without local fields or spin–orbit coupling. The free electrons' damping isn't calculated, but taken as 0.1 eV. The transitions between bands are smeared by 0.1 eV, and their lifetimes, which would smooth peaks and dips, are left out.", "A reflectance is a flat surface's at normal incidence, and the colour is that of its mirror reflection in daylight. They and ε are means over polarisations. The film is free-standing and has that mean ε, and the sunlight is AM1.5G. The sphere is far smaller than the wavelength, and a value for a range is a mean over photon energy. The dip is the lowest clear local minimum from 390 to 750 nm, and its place is only rough.", "The lowest plasmon is taken as the first energy at which ε₁ rises through zero with an ε₂ under 2, or under 5 if that zero is sharp. The strongest peak of energy loss can lie far higher. Over 8 eV ε₁ often grazes zero, so the plasmon can be many eV wide, and another zero could have counted. Its energy hasn't been tested against measurement."], "structure": {"cell": {"a": 5.369, "c": 7.449}, "sites": [["Ba", "1a", 0, 0, 0], ["Ca", "1b", 0, 0, 0.5], ["Ca", "1c", 0.5, 0.5, 0], ["Ca", "1d", 0.5, 0.5, 0.5], ["Zn", "4i", 0, 0.5, 0.2774]], "relaxed_in": "r²SCAN", "starting_structure": "a calculated one from the Alexandria database"}, "values": {"unscreened_plasma_energy_of_free_electrons_eV": 4.4, "least_unscreened_plasma_energy_over_polarisations_eV": 4.28, "polarisation_of_plasmon_and_onset": "none, as they are those of the mean ε", "lowest_plasmon_eV": 9.22, "interband_onset_eV": null, "reflectance_percent": {"450 nm": 57, "550 nm": 63, "633 nm": 57, "650 nm": 57}, "permittivity_at_633_nm": {"ε1": -5.8, "ε2": 13}, "dip_in_reflectance": {"wavelength_nm": 660, "reflectance_percent": 57}, "interband_ε2": {"0.5 eV": 91, "0.75 eV": 39, "1 eV": 20, "1.25 eV": 12, "1.5 eV": 10, "2 eV": 13, "3 eV": 4.7, "5 eV": 2.9}, "plasmonic_quality_−ε1/ε2_at_633_nm": 0.45, "colour_CIELAB": {"L*": 83, "a*": -5, "b*": 4, "C*": 6}, "sunlight_absorbed_by_an_opaque_piece_percent": 32, "daylight_through_a_10_nm_film_percent": 36, "width_of_hyperbolic_range_eV": 0.0, "absorption_of_a_small_sphere_in_water_um2_per_um3": {"400 to 700 nm": 34, "700 to 1350 nm": 7.0}, "mean_interband_ε2_from_800_to_2500_nm": 29}, "ground_state": {"method": "r²SCAN", "program": "dft", "energy_above_hull_meV_per_atom": 69, "magnetic_order": "none"}, "notes_on_the_results": {"notes": ["The free electrons' plasma energy is 4.40 eV (4.5 across c and 4.3 along c). With the transitions between bands, the lowest plasmon lies at 9.22 eV, where the mean ε₁ rises through zero and ε₂, with the free electrons' part, is 0.70.", "Up to 8 eV, the mean ε₂ of the transitions between bands has local peaks of 13 at 2.0 eV, 6.3 at 4.1 eV and 2.1 at 7.4 eV. It is already over 1 at 0.3 eV, the lowest energy that is looked at, so no onset is given. A clear window, in which it stays under 1 just above the plasmon, is looked for only where the plasmon lies under 5 eV.", "At 633 nm, depending on the polarisation, it reflects 56% across c and 60% along c, a contrast of 4 points.", "Between 0.5 and 5 eV, a small sphere of it in water absorbs with its most prominent peak at 3.20 eV, where its cross-section for each volume is 72 μm² per μm³ and ε is −3.2 + 4.2i for the polarisation that absorbs most. By 5 eV that cross-section has risen further, to 163. The sphere's plasmon needs ε₁ near −3.5 and a small ε₂.", "From 3.29 eV to 3.53 eV, ε₁ is negative for one polarisation and positive for another. But to count as hyperbolic it has to be larger in size than ε₂ in both, and no such range is 0.05 eV wide. Within that stretch it comes nearest at 3.40 eV, where ε is −2.1 + 4.0i across c and 0.74 + 6.2i along c."]}, "run_times": {"this_property": ["r²SCAN single point with independent-particle optics (8 atoms, 256 k-points, 126 bands, k·p interpolation between the k-points): 86 s on 4 vCPUs (AMD EPYC)."]}}